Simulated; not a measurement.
{"formula": "Mg2Rh5GaB2", "space_group": "P4/mbm", "property": "vacancy", "of": {"defect": "Ga vacancy", "charge": 0}, "method": {"name": "r²SCAN supercell, relaxed in a fixed cell", "program": "dft", "known_error": "In 25 pure metals the vacancy's energy was 0.3 eV from the measured one on average and up to 1.1 eV off; no alloy or metallic compound was checked, and of magnetic compounds only two oxides, whose O vacancies were 0.3 and 0.9 eV too high."}, "notes": ["It is in a supercell of 80 atoms that repeats every 11.0 Å.", "In the compound the chemical potential of Ga is at most its element's, and wherever it is lower, the vacancy costs less by as much."], "values": {"formation_energy_with_its_atom_put_in_its_element_eV": 2.93, "the_same_with_no_atom_moved_eV": 3.1, "element_as": "α-Ga (space group Cmce)", "change_of_net_moment_muB": 0.0}, "structure": {"cell": {"a": 9.333, "c": 2.91}, "sites": [["Mg", "4g", 0.1758, 0.6758, 0], ["Rh", "2c", 0, 0.5, 0.5], ["Rh", "8j", 0.0711, 0.2152, 0.5], ["Ga", "2a", 0, 0, 0], ["B", "4g", 0.3736, 0.8736, 0]], "relaxed_in": "r²SCAN", "starting_structure": "a calculated one from the Materials Cloud three-dimensional crystals database, as copied in the data set Massive Atomic Diversity"}, "ground_state": {"method": "r²SCAN", "program": "dft", "energy_above_hull_meV_per_atom": 0, "magnetic_order": "none"}, "notes_on_the_results": {"notes": ["Relaxing moves the nearest atoms: 8 Rh by 0.02 Å inwards; 2 Ga by 0.06 Å inwards.", "A learned potential (PET-OMat) gave DFT its first guess, and found no other low minimum by pushing the atoms around this vacancy."]}, "run_times": {"this_property": ["The learned potential PET-OMat, relaxations of a supercell with a vacancy (79 atoms, 1 defect position): 31 s on 16 vCPUs (AMD EPYC).", "r²SCAN relaxation in a fixed cell, 2 runs (3×3×3 k-mesh, 4 steps): 26 s (79 atoms) and 32 s (80 atoms) on 16 vCPUs.", "r²SCAN single point, 5 runs: from 13 s (79 atoms, 3×3×3 k-mesh) to 2.8 min (79 atoms, 144 k-points) on 16 vCPUs, summing to 5.3 min.", "r²SCAN single point (20 atoms, 108 k-points): 15 s on 4 vCPUs (Intel Xeon).", "Together these used 1.8 vCPU-hours.", "Its runs, timed or not, include those on the perfect crystal, but not any shared ones behind its element's energy."]}}